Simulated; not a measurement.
{"formula": "Sr2InSbSe5", "space_group": "Cmc2_1", "property": "dielectric response", "method": {"name": "r²SCAN perturbation theory for the field, and r²SCAN+rVV10 finite displacements for the vibrations, at 0 K", "program": "dft", "known_error": "In our tests against measurements, in r²SCAN, electronic permittivities of main-group and closed-shell compounds were typically 4% too high (65 crystals)."}, "notes": ["In our tests on crystals that have gaps under 1.5 eV and no Pb or Bi, the electronic permittivity was up to 40% off.", "The indices and the reflectance, at normal incidence, hold well below the gap and above the vibrations, and the polarisability is by Clausius and Mossotti's relation. A single permittivity is a mean over directions, and the single index and the reflectance follow from the mean electronic permittivity. The principal indices are listed lowest first, and the birefringence is their spread.", "Tensors have x along a and y in the plane of a and b, and a Born tensor is that of the atom at its site's listed position, with a row for each direction of the field. An element's sites are numbered in the structure's order.", "The listed frequencies are harmonic, at Γ and transverse, with each degenerate set given once, and a negative one is imaginary. Stability away from Γ wasn't calculated.", "The values leave out spin–orbit coupling.", "The remaining notes are on the crystal's structure and ground state.", "Without spin–orbit coupling, a narrow gap in r²SCAN+rVV10 of a compound of Sb, Te, Hg or Tl can be too wide as well as too narrow."], "caution": "Some of these results are doubtful; see the notes after them.", "values": {"static_permittivity": null, "electronic_permittivity": 8.11, "ionic_permittivity": null, "refractive_index": 2.85, "principal_refractive_indices": [2.678, 2.79, 3.061], "birefringence": 0.382, "reflectance_below_the_gap": 0.231, "electronic_polarisability_Å3_per_formula_unit": 41.8, "static_permittivity_tensor": null, "electronic_permittivity_tensor": [[9.37, 0, 0], [0, 7.17, 0], [0, 0, 7.79]], "born_charges_e": [{"site": "Sr1", "mean": 2.78, "tensor": [[2.42, 0, 0], [0, 2.99, 0.27], [0, 0.02, 2.93]]}, {"site": "Sr2", "mean": 2.77, "tensor": [[2.59, 0, 0], [0, 2.76, -0.54], [0, 0.11, 2.97]]}, {"site": "In", "mean": 2.79, "tensor": [[2.86, 0, 0], [0, 3.14, 0.25], [0, 0.52, 2.36]]}, {"site": "Sb", "mean": 4.54, "tensor": [[7.07, 0, 0], [0, 3.5, -0.18], [0, -0.05, 3.05]]}, {"site": "Se1", "mean": -2.31, "tensor": [[-2.56, 0, 0], [0, -2.74, -0.14], [0, -0.14, -1.65]]}, {"site": "Se2", "mean": -2.96, "tensor": [[-4.91, 0, 0], [0, -1.35, 0.1], [0, 0.4, -2.61]]}, {"site": "Se3", "mean": -3.12, "tensor": [[-3.9, 0, 0], [0, -2.53, -0.3], [0, -0.52, -2.93]]}, {"site": "Se4", "mean": -2.21, "tensor": [[-1.66, 0, 0], [0, -3.08, -0.08], [0, -0.12, -1.88]]}, {"site": "Se5", "mean": -2.29, "tensor": [[-1.92, 0, 0], [0, -2.69, 0.11], [0, 0.41, -2.25]]}], "infrared_active_frequencies_cm-1": [-16, 39, 49, 56, 57, 60, 63, 66, 68, 69, 78, 82, 82, 89, 90, 93, 103, 104, 106, 112, 117, 122, 122, 128, 131, 136, 137, 140, 144, 150, 158, 161, 163, 174, 178, 193, 198, 201, 202, 207, 233, 248], "permittivity_that_each_adds": null, "other_optical_frequencies_cm-1": [30, 56, 61, 69, 75, 117, 119, 134, 207], "highest_polar_longitudinal_frequency_cm-1": 248}, "structure": {"cell": {"a": 4.192, "b": 18.493, "c": 12.849}, "sites": [["Sr", "4a", 0, 0.1113, 0], ["Sr", "4a", 0, 0.1285, 0.3738], ["In", "4a", 0, 0.4405, 0.2381], ["Sb", "4a", 0, 0.2181, 0.6616], ["Se", "4a", 0, 0.0445, 0.621], ["Se", "4a", 0, 0.2807, 0.0143], ["Se", "4a", 0, 0.3099, 0.3237], ["Se", "4a", 0, 0.3593, 0.6838], ["Se", "4a", 0, 0.4949, 0.9125]], "relaxed_in": "r²SCAN+rVV10", "starting_structure": "a calculated one from the Alexandria database"}, "ground_state": {"method": "r²SCAN+rVV10", "program": "dft", "energy_above_hull_meV_per_atom": 7, "magnetic_order": "none"}, "notes_on_the_results": {"notes": ["The static permittivity is too unsure to count as a result. A polar vibration, at 16i cm⁻¹, is too near zero to tell whether the crystal would distort, since for such a vibration a real frequency under 20 cm⁻¹ can't be told from an imaginary one. From the electrons and the real vibrations alone, the static permittivity would be 14.1 along a, 17.3 along b and 20.4 along c, with a mean of 17.3. That leaves out a polar vibration that came out imaginary or at zero, so a real crystal's value may be far higher for a field along that vibration's dipole.", "The lowest optical vibration's kinetic energy is 52% Se and 48% Sb, and the highest one's 53% Se and 45% In.", "By site, the lowest vibration's kinetic energy is 48% Sb, 36% Se3 and 15% Se2."]}, "run_times": {"this_property": ["r²SCAN+rVV10 finite-difference Γ-point phonons with their ground state (18 atoms, 40 k-points): 6.6 min on 16 vCPUs (Intel Xeon).", "r²SCAN DFPT permittivity and Born charges with their ground state (18 atoms, 40 k-points, further k-points of its own for the field's response): 2.9 min on 16 vCPUs (Intel Xeon).", "Together these used 2.5 vCPU-hours."]}}